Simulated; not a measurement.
{"formula": "HgZnSe2", "space_group": "Pmn2_1", "property": "band gap", "method": {"name": "HSE06, without phonons or spin–orbit coupling, but for the values that name the coupling", "program": "dft"}, "notes": ["The change that spin–orbit coupling makes to the gap is from HSE06 made self-consistent with it.", "In our tests on 16 gaps under 4 eV, HSE06 with the coupling was 0.2 eV narrower than measured on average, and it can be 1 eV narrower in an ionic crystal."], "caution": "The crystal's structure or ground state is in some doubt; see the notes after the results.", "values": {"band_gap_eV": 0.87, "gap_type": "direct", "valence_top_at": "Γ", "conduction_bottom_at": "Γ", "least_direct_gap_eV": 0.87, "band_gap_with_spin_orbit_eV": 0.78, "least_direct_gap_with_spin_orbit_eV": 0.78}, "structure": {"cell": {"a": 4.133, "b": 8.349, "c": 5.893}, "sites": [["Hg", "2a", 0, 0.1431, 0], ["Zn", "2a", 0, 0.6184, 0.0017], ["Se", "2a", 0, 0.3952, 0.7301], ["Se", "2a", 0, 0.864, 0.7813]], "relaxed_in": "r²SCAN+rVV10", "starting_structure": "a calculated one from the Alexandria database"}, "ground_state": {"method": "r²SCAN+rVV10", "program": "dft", "energy_above_hull_meV_per_atom": 24, "band_gap_eV": 0.34, "band_gap_with_spin_orbit_eV": 0.28, "magnetic_order": "none"}, "notes_on_the_results": {"notes": ["The coupling changes the ground state's gap, and its direct gaps on average, by so little that the bands are taken not to be inverted by it.", "The remaining notes are on the crystal's structure and ground state.", "Another structure of this formula, one from Alexandria in space group I-42d, lies 7 meV per atom below the crystal."], "on_the_method": {"known_error": "In our tests on 27 semiconductors to which it gave under 1 eV, HSE06 missed the measured gap by 0.2 eV on average."}}, "run_times": {"this_property": ["HSE06 single point with band energies, 2 runs (8 atoms, bands at 1 k-point): 29 s (54 k-points) and 42 s (108 k-points) on 16 vCPUs (AMD EPYC).", "HSE06+SOC single point (8 atoms, 54 k-points): 1.7 min on 16 vCPUs (AMD EPYC).", "HSE06+SOC single point with band energies (8 atoms, 54 k-points, bands at 5 k-points): 2.6 min on 32 vCPUs (AMD EPYC).", "Together these used 2.2 vCPU-hours."]}}